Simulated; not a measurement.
{"formula": "Rb2LiBaCl5", "space_group": "Cmc2_1", "property": "relaxed structure and formation energy", "method": {"name": "r²SCAN+rVV10", "program": "dft"}, "notes": ["A learned potential took the relaxation's first steps, and DFT finished it. No distortion of lower symmetry was looked for, except any that an order of spins or orbitals brings, so the crystal may be unstable against one.", "The hull is built from a list of measured and predicted phases of these elements, in the same method. Most of those were relaxed by a learned potential and then loosely by DFT, which in a few left the potential's cell as it was.", "A label such as Rb1 counts that element's sites, in the structure's order.", "The formation energy is relative to bcc Rb, bcc Li, bcc Ba and Cl₂ molecules.", "Our list of phases has no other structure of this formula, so none was compared.", "The gap of a halide in r²SCAN+rVV10 is typically 25 to 35% too narrow, by our tests."], "caution": "Some of these results are doubtful; see the notes after them.", "values": {"formation_energy_eV_per_atom": -2.486, "energy_above_hull_meV_per_atom": 13, "cohesive_energy_eV_per_atom": 3.83, "band_gap_eV": 5.69, "gap_is_direct": true, "least_direct_gap_eV": 5.69, "density_g_per_cm3": 3.31, "volume_Å3_per_atom": 27.49, "magnetic_order": "none", "dimensions_of_bonding": 3, "is_polar": true, "nearest_neighbours_Å": {"Li–Cl": 2.39, "Ba–Cl": 3.06, "Rb–Cl": 3.21}, "neighbours": {"Rb1": "8 Cl (6 at 3.21 to 3.38 and 2 at 3.98 Å) and 1 Rb at 3.62 Å [1 more Cl at 4.32 Å]", "Rb2": "8 Cl at 3.24 to 3.59 Å", "Li": "5 Cl at 2.39 to 2.65 Å [LiCl₅ square pyramid]", "Ba": "9 Cl at 3.06 to 3.38 Å", "Cl1": "1 Li at 2.45 Å, 2 Ba at 3.24 Å and 4 Rb (2 at 3.59 and 2 at 3.98 Å)", "Cl2 and Cl3": "1 Li at 2.60 to 2.65 Å, 2 Ba at 3.20 to 3.21 Å and 3 Rb at 3.24 to 3.43 Å", "Cl4": "1 Ba at 3.06 Å and 4 Rb (2 at 3.21 and 2 at 3.24 Å)", "Cl5": "2 Li at 2.39 Å (158° apart), 2 Rb at 3.24 and 3.36 Å and 2 Ba at 3.25 and 3.38 Å"}, "shortest_distances_of_other_pairs_Å": {"Rb–Li": 3.84, "Li–Ba": 3.87}, "lowest_mixture_of_other_formulas": [{"formula": "Rb2LiCl3", "space_group": "Pnma", "share_of_atoms": 0.667, "formation_energy_eV_per_atom": -2.233, "structure_is_by_analogy": true}, {"formula": "BaCl2", "space_group": "Pnma", "share_of_atoms": 0.333, "formation_energy_eV_per_atom": -3.03, "structure_is_from": "the Materials Project"}], "energy_above_that_mixture_meV_per_atom": 13}, "structure": {"cell": {"a": 4.688, "b": 17.802, "c": 11.86}, "sites": [["Rb", "4a", 0, 0.1771, 0], ["Rb", "4a", 0, 0.1695, 0.3053], ["Li", "4a", 0, 0.5058, 0.3794], ["Ba", "4a", 0, 0.0832, 0.6565], ["Cl", "4a", 0.5, -0.0419, 0.68], ["Cl", "4a", 0, 0.3669, 0.9875], ["Cl", "4a", 0, 0.362, 0.321], ["Cl", "4a", 0, 0.2548, 0.6545], ["Cl", "4a", 0.5, 0.5043, 0.9155]], "relaxed_in": "r²SCAN+rVV10", "before_relaxation": {"source": "a calculated one from the Alexandria database", "space_group": "Cmc2_1", "cell": {"a": 4.552, "b": 18.889, "c": 14.18}, "sites": [["Rb", "4a", 0, 0.0978, 0], ["Rb", "4a", 0, 0.1254, 0.3263], ["Li", "4a", 0, 0.4557, 0.2561], ["Ba", "4a", 0, 0.1899, 0.6339], ["Cl", "4a", 0, 0.0297, 0.6832], ["Cl", "4a", 0, 0.2931, 0.9887], ["Cl", "4a", 0, 0.3266, 0.2806], ["Cl", "4a", 0, 0.348, 0.6591], ["Cl", "4a", 0, 0.4917, 0.9038]]}}, "notes_on_the_results": {"notes": ["The crystal's relaxation moved far from the starting structure.", "Through its 5 Cl, Li shares faces with 2 Ba, edges with 2 Ba, and corners with 2 Li (Li–Cl–Li 158°). Through its 9 Cl, Ba shares faces with 2 Li and 2 Ba, edges with 2 Li, and corners with 2 Ba. That count leaves out Rb.", "No moments survive from a start with parallel spins.", "The band gap is direct, at Γ."], "on_the_method": {"known_error": "On compounds with a large volume per atom in our tests, it missed measured formation enthalpies by 0.06 eV per atom and volumes by 1.7% on average. Its competing phases and elements may have used any of our builds. Put on one zero, their energies agreed within 0.13 meV per atom in nine of ten, but about one magnetic run in fifty ended in another state."}}, "run_times": {"relaxation_and_ground_state": ["The learned potential PET-MAD, first guess at the structure, which DFT may not use (18 atoms): 12 s on 4 vCPUs (AMD EPYC).", "r²SCAN+rVV10 single point (18 atoms, 20 k-points, spin-polarised): 28 s on 4 vCPUs (AMD EPYC).", "r²SCAN+rVV10 single point (18 atoms, 96 k-points): 15 s on 16 vCPUs (Intel Xeon).", "r²SCAN+rVV10 relaxation, 2 runs (18 atoms): 14 s (24 k-points, 2 steps) and 33 s (20 k-points, 16 steps) on 16 vCPUs (Intel Xeon).", "r²SCAN+rVV10 single point with band energies (18 atoms, 24 k-points, bands at 48 k-points): 15 s on 16 vCPUs (Intel Xeon).", "r²SCAN+rVV10 single point with band energies (18 atoms, 24 k-points, bands at 4 k-points): 19 s on 4 vCPUs (Intel Xeon).", "Together these used 24 vCPU-minutes."]}}